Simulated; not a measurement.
{"formula": "BaTi2F10", "space_group": "C2/c", "property": "point defect", "of": {"defect": "Ga on Ti's site"}, "method": {"name": "r²SCAN supercell at one k-point, searched from several starting structures in PBEsol, relaxed in VASP, given its energies by single points in our DFT code, corrected for its size, and set against HSE06's band edges", "program": "VASP 6.6.1 for the supercells' structures, with our DFT code for their energies, our DFT code for the band edges and the permittivity, and pydefect 0.10.1 for the correction", "known_error": "Twenty-four acceptors' levels were 0.26 eV from measured ones on average, and mostly too deep; formation energies were 0.5 eV off for Schottky and Frenkel pairs, nearly all in halides, and a like calculation of neutral oxygen vacancies was 0.8 eV off. All those tests but the oxygen vacancies' had VASP's energies for the supercells, and not our DFT code's. The cells weren't relaxed again in our DFT code, which would usually change the energies only slightly. A capture's relaxation and emission peak are more sensitive to that."}, "notes": ["Charges from +1 to −1 were calculated, in a supercell of 78 atoms whose images lie 10.9 Å apart. There, at one mean-value k-point, away from Γ, VASP relaxed ten defect structures with PBEsol, and then, with r²SCAN, the best at each charge that the defect held. A relaxation stops, often at its first step in the second functional, once it is predicted to gain under 4 meV more in the first or 8 meV in the second, and that gain is counted. One that runs out of steps may have up to 50 meV left. The size correction (after Kumagai and Oba) uses a static permittivity of 9.0 to 12.4 by axis.", "The remaining notes are on the crystal's structure and ground state.", "The gap of a halide in r²SCAN is typically 25 to 35% too narrow, by our tests."], "caution": "Some of these results are doubtful; see the notes after them.", "values": {"host_band_gap_eV": 6.2, "stable_charges": [1, 0, -1], "further_charges_may_be_stable": true, "transition_levels": [{"charges": "+1/0", "above_valence_band_eV": 1.96, "below_conduction_band_eV": 4.24}, {"charges": "0/-1", "above_valence_band_eV": 2.12, "below_conduction_band_eV": 4.08}], "formation_energy_with_fermi_level_at_valence_band_top_eV": {"+1": null, "0": 2.09, "-1": 4.22}, "formation_energy_with_fermi_level_in_mid_gap_eV": 1.12, "growth_for_these_energies": {"favours_the_defect": "most", "chemical_potentials_from_elements_at_0_K_eV": {"Ga": -8.34, "Ti": -13.75}, "in_equilibrium_with": ["the phases into which the crystal would decompose, in its place", "F₂ gas at 1000 K and 1 bar", "solid TiF₄ from the Materials Project", "solid GaF₃ from the Materials Project"]}, "unpaired_electrons": {"+1": null, "0": 1, "-1": 0}, "capture_of_a_carrier": {"charge_before": 0, "captures": "electron", "zero_phonon_line_eV": 4.08, "relaxation_energy_eV": 2.57, "mean_phonon_energy_meV": 43, "huang_rhys_factor": 59.5, "classical_barrier_to_nonradiative_capture_eV": 0.22, "emission_peak_if_radiative_eV": 1.51, "emission_width_at_300_K_eV": 0.95}}, "structure": {"cell": {"a": 6.016, "b": 14.763, "c": 8.387, "beta": 107.08}, "sites": [["Ba", "4e", 0, 0.0763, 0.25], ["Ti", "8f", 0.1936, 0.343, 0.1061], ["F", "4e", 0, 0.294, 0.25], ["F", "4e", 0, 0.8026, 0.25], ["F", "8f", 0.0814, 0.3607, 0.552], ["F", "8f", 0.1621, 0.208, 0.0757], ["F", "8f", 0.1835, 0.059, 0.9854], ["F", "8f", 0.2258, 0.4294, 0.2674]], "relaxed_in": "r²SCAN", "starting_structure": "a guess, made by putting other elements into another crystal's structure, and relaxing or resizing it with learned potentials"}, "ground_state": {"method": "r²SCAN", "program": "our DFT code", "energy_above_hull_meV_per_atom": 32, "magnetic_order": "none"}, "notes_on_the_results": {"notes": ["Aligned by the mean electrostatic potential, HSE06's valence-band top lies 1.04 eV below r²SCAN's, and its conduction-band bottom 0.63 eV above r²SCAN's, whose gap is 4.53 eV with the supercell's settings. Unless it is said below, a deep level stays put while those edges move, so its depth changes by that edge's shift.", "The formation energies and levels are from single points in our DFT code with r²SCAN, at the same k-point, on the structures that VASP relaxed: the perfect cell's and the defect's at charges of +1, 0 and −1. The elements' energies are our DFT code's too, as the chemical potentials are. The structures, the spins, the orbitals that decide which states count and the relaxation that follows a capture are VASP's. So are r²SCAN's own gap and band edges above, and the energy by which the perfect crystal traps a carrier, which therefore compares only roughly with the energies here.", "At a charge of −1, it has 6 F at 1.83 to 2.08 Å, where Ti had 7 F at 1.81 to 2.10 Å (of which 1 F is now 2.39 Å away). At a charge of 0, with one unpaired electron and 75% of the atoms' spin on two F, it has 7 F at 1.81 to 2.08 Å, where Ti had 7 F at 1.81 to 2.10 Å, and one F atom has moved 0.8 Å off its site. At a charge of +1, it has 6 F at 1.79 to 1.99 Å, where Ti had 7 F at 1.81 to 2.10 Å (of which 1 F is now 2.65 Å away), and lies 0.3 Å off the site, and one F atom has moved 1.9 Å off its site, and two F have formed a bond of 1.52 Å.", "These energies put the crystal 32 meV per atom above its competing phases of other formulas, so it is taken as level with them, which narrows the chemical potentials' range or fixes them.", "At a charge of 0 the defect can capture an electron from the conduction-band bottom, which frees 4.08 eV. The atoms then move, by 6.6 amu^½ Å in mass-weighted distance, and give 2.57 eV to phonons, so the emission peaks at 1.51 eV. Of that relaxation, 0.54 eV is the correction for the cell's size, mostly for the ions' polarisation beyond it. The motion and its forces are only those within the cell. By the forces that set off that motion, the phonons' mean energy is 43 meV, and so the Huang–Rhys factor is 60. That makes the band 0.78 eV wide at half its height in the cold, and 0.95 eV at 300 K. The two states' parabolas cross 0.22 eV up, which is the classical barrier to capture without light. Any error in HSE06's gap passes into these energies. Stiff modes rule the phonons' mean energy, so the Huang–Rhys factor is a lower bound. The electron is taken from its band's edge, though by this method it first traps itself in this crystal, by 1.13 eV, which would lower the zero-phonon line by as much. In our tests in GaN, this method's emission peaks were 0.15 to 0.9 eV too low.", "F₂ is taken as no richer than at 1000 K and 1 bar, and all else is at 0 K. With the Fermi level less than 1.98 eV below the conduction-band bottom its energy is below zero, so it would form until it had pushed the Fermi level back.", "By this method, the last hole at a charge of +1 is bound hardly more deeply, if at all, than one that traps itself in the perfect crystal, which gains 1.91 eV with its self-interaction avoided. So it may belong or pass to the host, and that charge may not be stable. The charge 0 is stable by only 0.08 eV, which is within this method's error, so it may not be stable at all. No charge more negative than −1 was calculated, so any level at which this Ga takes electrons into its own s shell is missing. This Ga has no valence electron left to give once the defect's charge is −1, so at +1 the further holes are on the host's atoms. Only the nearest neighbours are listed, so longer bonds may be left out. HSE06 often makes so wide a gap too narrow, by a few tenths of an eV or, in the widest, by over 2 eV, so levels may lie further from one edge or both than is given, and one just inside the true gap may be missed. The edges' error also passes into the formation energies of charged states, and of those with a shallow or localised carrier.", "With two or more holes, this defect may have a lower structure than the search found, since the atoms around it can then bond or move in more ways than were tried. So the values that this is likeliest to change aren't given, and the others are for the structures that were found."]}, "run_times": {"this_property": ["Our DFT code, r²SCAN single point (26 atoms, 40 k-points): 16 s on 4 vCPUs (Intel Xeon).", "Our DFT code, HSE06 single point with band energies (26 atoms, 20 k-points, bands at 2 k-points): 2.2 min on 16 vCPUs (Intel Xeon).", "Our DFT code, r²SCAN single point with band energies (26 atoms, 60 k-points, bands at 4 k-points): 6 s on 16 vCPUs (AMD EPYC).", "Our DFT code, r²SCAN DFPT Γ-point phonons, permittivity and Born charges with their ground state (26 atoms, 40 k-points, further k-points of its own for the field's response): 66 s on 16 vCPUs (AMD EPYC).", "pydefect, finite-size charge corrections, 11 runs: 2 to 4 s each on 4 vCPUs (Intel Xeon), summing to 27 s.", "Our DFT code, r²SCAN single point, 4 runs (78 atoms, 1 k-point): from 38 s to 2.1 min (spin-polarised) on 4 vCPUs (Intel Xeon), summing to 4.9 min.", "Its runs, timed or not, include those on the perfect crystal, and any on an element, but not those behind its hull of competing phases."]}}